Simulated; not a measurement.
{"formula": "K2AuAsS4", "space_group": "P2_1/m", "property": "Mössbauer parameters", "of": {"nucleus": "197Au"}, "method": {"name": "r²SCAN+rVV10", "program": "dft", "known_error": "Those of linear gold(I) were 11 to 38% too small, and those of square-planar gold(III) up to 1.9 mm/s off, most of all where the measured one is near zero."}, "notes": ["Spin–orbit coupling is left out, which can move the gradients at and beside Au. In our tests it moved some heavy elements' by next to nothing, and Bi's in Bi₂Se₃ by over half.", "The line was fitted to shifts from −1.47 to +2.45 mm/s, so one outside that range may be further off."], "caution": "The crystal's structure or ground state is in some doubt; see the notes after the results.", "structure": {"cell": {"a": 6.48, "b": 6.84, "c": 9.457, "beta": 91.64}, "sites": [["K", "2e", 0.1971, 0.25, 0.5352], ["K", "2e", 0.5486, 0.25, 0.1622], ["Au", "2a", 0, 0, 0], ["As", "2e", 0.7183, 0.25, 0.7195], ["S", "2e", 0.4368, 0.25, 0.8319], ["S", "2e", 0.6894, 0.25, 0.4935], ["S", "4f", 0.0985, 0.0159, 0.2349]], "relaxed_in": "r²SCAN+rVV10", "starting_structure": "a calculated one from the Materials Project"}, "values": {"sites": {"Au": {"isomer_shift_mm_per_s": null, "quadrupole_splitting_mm_per_s": -5.98, "Vzz_1e21_V_per_m2": -54.5, "asymmetry": 0.46, "Vzz_axis": "towards a neighbouring S"}}}, "ground_state": {"method": "r²SCAN+rVV10", "program": "dft", "energy_above_hull_meV_per_atom": 0, "magnetic_order": "none"}, "notes_on_the_results": {"notes": ["The parameters are for atoms at rest. Velocities are for the γ ray of 77.3 keV. The splitting has the sign of eQVzz, for the ground level's tabulated quadrupole moment Q of +547 mb (Stone, IAEA, INDC(NDS)-0833, 2021).", "At Au the isomer shift comes out as +2.78 mm/s.", "By Löwdin's projections in the DFT code, Au's d orbitals hold 9.67 electrons, and dxy + dx²−y² − (dxz + dyz)/2 − dz² is +0.26, with z along the axis of Vzz. These counts move charge from anions to cations, so they compare only between sites with like neighbours, and to about 0.03 electron. A positive imbalance makes Vzz more positive, but uneven p orbitals, which aren't counted, often outweigh it.", "The isomer shift is against a source in Pt, from the density at the nucleus by a straight line that is fitted to the measured shifts of 12 sites. It misses those by nearly a fifth of their range, so the shift isn't given as a value.", "The remaining notes are on the crystal's structure and ground state.", "At its size, the gap in r²SCAN+rVV10 is typically 20 to 40% too narrow, by our tests, and can be under half the real one."]}, "run_times": {"this_property": ["r²SCAN+rVV10 single point with electric field gradients (16 atoms, 96 k-points): 72 s on 4 vCPUs (Intel Xeon).", "r²SCAN+rVV10 single point (16 atoms, 96 k-points): 14 s on 16 vCPUs (AMD EPYC).", "Together these used 8.5 vCPU-minutes."]}}